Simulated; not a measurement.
{"material": "amorphous SiO₂/largely crystalline HfO₂ with an oxide layer of 75% Ca and 25% V", "family": "dipole layers between amorphous silica and largely crystalline hafnia", "design": {"dopant": "Ca", "codopant": "V", "share": 25}, "added_cations_1e14_per_cm2": {"Ca": 5.44, "V": 1.81}, "method": "Learned potentials made this structure. NEP89 quenched the two films, and PET-MAD relaxed them, and then, with every mass set to 25 u, melted the middle of the stack at 5000 K, held it at 3200 K for 4.5 ps, cooled it to 1400 K in 9 ps and then to 100 K, and relaxed it. r²SCAN at 500 eV (PAW, Γ point, dipole correction) then relaxed it for up to 12 steps, towards 0.12 eV/Å. Atoms tagged 0 stayed where the potentials put them, and those tagged 2 moved as one body. The undoped stacks' and crystalline oxides' values were calculated beforehand in the DFT code, with the same PAW files. A threshold shift is the vacuum step of a blank, which is the same stack with a layer of HfO₂, less this stack's.", "check_against_measurements": "This method missed its check: for six elements, differences between mean shifts were 0.32 V off, where 0.25 was allowed and predicting no change gives 0.44. That supports a large change's direction, and not its size. The other quantities are unchecked. No measured shift was compared for Ca. No measured shift was compared for V.", "limits": "There is no silicon channel, gate metal or fixed charge, and the layer was put at the interface by hand. The potentials have no explicit long-range electrostatics. PET-MAD's energies favour large dipoles more than r²SCAN's do, so it probably exaggerates differences between layers. The slab's free faces can set its gap. The melt's height is fixed by an assumed volume for each oxide, which the added thickness mostly repeats.", "note": "This is one small glass. Its step scatters from glass to glass by 0.6 to 1.2 V, depending on the layer, so only the mean of many is a prediction. A state's shares are as the DFT code divides it among the atoms, and another division would give other shares.", "zero_of_the_shifts": "The blank only adds HfO₂ to HfO₂, which should shift nothing, yet its vacuum step lies 0.26 ± 0.05 V from that of the stack with no layer, for an unknown cause. So the zero of these shifts is unsure by about that much, and those from the blank were mostly more negative than the measured ones.", "threshold_shift_of_all_cells_V": {"mean": -0.585, "standard_error": 0.078, "cells": 127, "mean_from_the_stack_with_no_layer": -0.326}, "r2SCAN": {"vacuum_step_hafnia_less_silica_eV": -2.026, "slab_gap_eV": 1.087, "highest_filled_state_shares": {"Si": 0.04, "O": 0.94, "Hf": 0.0, "Ca": 0.02, "V": 0.0}, "lowest_empty_state_shares": {"Si": 0.02, "O": 0.25, "Hf": 0.01, "Ca": 0.0, "V": 0.72}, "threshold_shift_V": -0.279, "largest_force_left_eV_per_angstrom": 0.056, "dopants": {"Ca": {"effective_coordination_number": 4.73, "oxygen_bond_angstrom": 2.318, "share_of_its_oxygens_on_Si": 0.78, "share_of_its_oxygens_on_Hf": 0.37}, "V": {"effective_coordination_number": 4.29, "oxygen_bond_angstrom": 1.776, "share_of_its_oxygens_on_Si": 0.5, "share_of_its_oxygens_on_Hf": 0.6}}, "Si_O_Si_bridges": 37, "oxygens_on_one_Si": 22, "O_O_bonds": 0}, "structure_from_the_learned_potentials": {"cell_angstrom": [10.5, 10.5, 29.0], "elements": "Si O Si Si Si O O Si O O Si O O O O O Si O Si O O O O Si O Si Si O O O O Si O O O Si Si Si O O O Si Si Si Si O Si O O O O O O Si O O Si O O O O O O O O O Si O O Si O O Hf Hf O O O O Hf O Hf O O O O O O O Hf O O O O Hf Hf O O O Hf Hf O O Hf Hf O O O Hf O O O O O O O Hf Hf O Hf O O O O O O O O Hf O Hf O Hf Hf O O Hf O Hf O Hf O Hf Hf O Ca Ca O O Ca O Ca O O Ca O O O O Ca O V V O", "tags": "0001010000011000011101010110001101000011101101101010110000110100111010112122212111221112112122221221222122112211222122111122111212112112212211111111111111111111111", "positions_angstrom": [[4.517, 4.554, 6.167], [3.075, 4.313, 6.861], [4.161, 9.939, 6.185], [10.021, 7.02, 11.636], [8.043, 7.101, 6.25], [4.624, 2.056, 12.481], [4.951, 3.144, 5.511], [3.866, 0.668, 8.665], [1.1, 3.578, 8.527], [8.564, 9.489, 8.616], [5.426, 1.963, 6.528], [9.994, 0.059, 10.618], [8.54, 2.981, 15.292], [9.339, 2.092, 8.256], [1.422, 2.11, 6.42], [8.844, 5.83, 5.654], [1.598, 0.598, 7.001], [9.561, 7.863, 10.36], [5.229, 2.227, 10.914], [10.111, 5.467, 11.29], [9.036, 8.365, 6.312], [4.828, 3.856, 10.805], [6.899, 2.22, 7.093], [8.086, 6.828, 16.756], [2.257, 0.732, 8.479], [5.18, 5.451, 11.016], [9.025, 9.407, 10.193], [7.51, 6.721, 7.748], [4.508, 1.939, 7.882], [8.569, 0.456, 6.359], [4.314, 1.05, 10.18], [0.062, 3.974, 11.679], [5.689, 4.797, 7.274], [3.622, 0.16, 19.814], [2.621, 10.382, 5.965], [6.006, 6.187, 8.047], [9.541, 4.578, 6.369], [8.461, 1.982, 6.874], [6.446, 5.834, 12.083], [5.676, 6.092, 9.624], [1.568, 3.725, 11.891], [9.264, 9.726, 7.149], [1.52, 4.689, 15.355], [5.27, 1.306, 13.768], [1.624, 3.633, 6.974], [8.776, 10.027, 13.714], [3.334, 9.606, 15.108], [5.227, 0.574, 5.713], [3.924, 6.035, 11.803], [0.638, 4.596, 6.11], [9.607, 3.261, 12.854], [5.017, 7.252, 7.326], [0.737, 7.555, 12.478], [7.453, 9.633, 12.901], [9.304, 4.631, 8.003], [4.519, 5.859, 5.176], [5.155, 7.275, 5.699], [0.322, 10.137, 7.193], [8.848, 9.468, 18.557], [3.262, 10.113, 16.663], [6.736, 7.377, 5.315], [7.665, 5.268, 16.816], [4.384, 8.617, 5.278], [4.37, 9.854, 7.824], [2.328, 3.361, 14.967], [9.818, 3.2, 10.443], [9.23, 4.001, 14.254], [8.979, 3.137, 5.852], [3.806, 2.683, 20.198], [10.008, 3.449, 8.888], [1.074, 4.842, 16.888], [7.901, 4.914, 14.015], [3.668, 2.874, 22.303], [2.033, 6.488, 19.714], [8.911, 1.463, 21.818], [3.67, 1.502, 23.778], [1.921, 3.992, 22.001], [1.899, 7.679, 18.079], [0.169, 2.877, 22.299], [6.781, 2.835, 20.173], [5.032, 4.015, 18.957], [4.201, 8.214, 14.977], [5.416, 1.463, 21.817], [3.666, 6.761, 23.749], [5.507, 9.492, 18.847], [7.37, 7.727, 20.182], [5.187, 2.148, 18.065], [1.923, 9.248, 21.989], [5.587, 7.177, 19.471], [6.587, 8.272, 13.335], [7.168, 4.322, 23.822], [0.202, 2.452, 20.158], [3.665, 4.319, 23.824], [0.172, 8.132, 22.27], [5.416, 5.47, 23.387], [8.917, 3.989, 22.007], [7.161, 10.374, 16.672], [3.674, 9.558, 23.808], [8.921, 0.207, 23.395], [0.146, 8.788, 18.093], [5.416, 3.99, 22.012], [0.17, 4.322, 23.816], [7.171, 8.128, 22.274], [5.436, 1.073, 19.725], [0.168, 6.762, 23.741], [5.414, 6.717, 21.795], [5.774, 5.869, 14.729], [0.274, 3.679, 18.268], [5.426, 9.246, 21.992], [1.921, 6.721, 21.791], [0.514, 5.217, 19.63], [2.57, 5.928, 14.949], [7.166, 1.504, 23.779], [0.173, 9.559, 23.808], [0.17, 1.503, 23.769], [8.637, 2.155, 19.606], [3.672, 8.129, 22.271], [7.166, 6.762, 23.75], [6.628, 4.172, 15.57], [3.652, 7.916, 20.161], [3.606, 5.338, 19.365], [9.516, 2.088, 17.821], [8.912, 6.718, 21.792], [7.175, 9.558, 23.813], [1.968, 2.538, 18.088], [6.391, 5.414, 19.286], [0.093, 7.693, 20.104], [1.92, 5.47, 23.38], [8.882, 4.21, 19.17], [7.166, 2.875, 22.305], [7.348, 0.58, 19.316], [9.047, 6.192, 19.732], [8.918, 5.469, 23.382], [8.721, 7.077, 12.696], [4.427, 7.421, 17.692], [5.423, 0.207, 23.396], [1.924, 1.465, 21.816], [4.286, 6.455, 15.982], [8.921, 9.247, 21.99], [1.924, 0.208, 23.394], [9.381, 6.937, 17.807], [2.039, 1.428, 19.71], [3.363, 9.164, 18.439], [8.309, 7.287, 15.237], [3.344, 3.959, 12.917], [9.083, 0.778, 15.89], [6.97, 7.751, 17.559], [7.708, 9.552, 11.28], [2.824, 7.545, 13.024], [1.413, 10.177, 18.864], [10.298, 8.49, 14.373], [5.608, 2.5, 14.829], [6.468, 0.403, 13.218], [8.665, 1.49, 11.542], [10.41, 9.499, 16.334], [4.127, 0.422, 14.483], [0.066, 4.871, 14.568], [6.766, 2.084, 10.758], [3.6, 2.097, 16.38], [2.016, 9.302, 14.286], [7.227, 9.571, 18.085], [7.226, 6.638, 13.422], [4.917, 4.55, 16.845]]}, "structure_after_r2SCAN": {"cell_angstrom": [10.5, 10.5, 29.0], "elements": "Si O Si Si Si O O Si O O Si O O O O O Si O Si O O O O Si O Si Si O O O O Si O O O Si Si Si O O O Si Si Si Si O Si O O O O O O Si O O Si O O O O O O O O O Si O O Si O O Hf Hf O O O O Hf O Hf O O O O O O O Hf O O O O Hf Hf O O O Hf Hf O O Hf Hf O O O Hf O O O O O O O Hf Hf O Hf O O O O O O O O Hf O Hf O Hf Hf O O Hf O Hf O Hf O Hf Hf O Ca Ca O O Ca O Ca O O Ca O O O O Ca O V V O", "tags": "0001010000011000011101010110001101000011101101101010110000110100111010112122212111221112112122221221222122112211222122111122111212112112212211111111111111111111111", "positions_angstrom": [[4.517, 4.554, 6.167], [3.075, 4.313, 6.861], [4.161, 9.939, 6.185], [10.117, 6.977, 11.613], [8.043, 7.101, 6.25], [4.706, 1.926, 12.494], [4.951, 3.144, 5.511], [3.866, 0.668, 8.665], [1.1, 3.578, 8.527], [8.564, 9.489, 8.616], [5.426, 1.963, 6.528], [10.08, -0.023, 10.593], [8.676, 2.889, 15.288], [9.339, 2.092, 8.256], [1.422, 2.11, 6.42], [8.844, 5.83, 5.654], [1.598, 0.598, 7.001], [9.619, 7.802, 10.333], [5.324, 2.121, 10.934], [10.214, 5.422, 11.285], [9.036, 8.365, 6.312], [4.998, 3.769, 10.85], [6.899, 2.22, 7.093], [8.153, 6.717, 16.769], [2.257, 0.732, 8.479], [5.304, 5.378, 11.045], [9.081, 9.349, 10.174], [7.51, 6.721, 7.748], [4.508, 1.939, 7.882], [8.569, 0.456, 6.359], [4.352, 1.01, 10.175], [0.164, 3.924, 11.653], [5.689, 4.797, 7.274], [3.64, 0.014, 19.828], [2.621, 10.382, 5.965], [6.006, 6.187, 8.047], [9.541, 4.578, 6.369], [8.461, 1.982, 6.874], [6.584, 5.784, 12.083], [5.708, 6.049, 9.632], [1.677, 3.67, 11.823], [9.264, 9.726, 7.149], [1.609, 4.614, 15.384], [5.369, 1.215, 13.793], [1.624, 3.633, 6.974], [8.899, 9.929, 13.736], [3.444, 9.506, 15.138], [5.227, 0.574, 5.713], [4.056, 5.912, 11.883], [0.638, 4.596, 6.11], [9.751, 3.189, 12.85], [5.017, 7.252, 7.326], [0.859, 7.515, 12.424], [7.567, 9.559, 12.931], [9.304, 4.631, 8.003], [4.519, 5.859, 5.176], [5.155, 7.275, 5.699], [0.322, 10.137, 7.193], [8.874, 9.339, 18.58], [3.322, 9.986, 16.696], [6.736, 7.377, 5.315], [7.756, 5.153, 16.831], [4.384, 8.617, 5.278], [4.37, 9.854, 7.824], [2.423, 3.296, 14.968], [9.855, 3.172, 10.442], [9.356, 3.917, 14.248], [8.979, 3.137, 5.852], [3.83, 2.529, 20.231], [10.008, 3.449, 8.888], [1.112, 4.694, 16.909], [8.022, 4.82, 14.002], [3.677, 2.688, 22.339], [2.06, 6.336, 19.742], [8.92, 1.277, 21.854], [3.679, 1.316, 23.814], [1.93, 3.806, 22.037], [1.921, 7.537, 18.12], [0.178, 2.691, 22.335], [6.768, 2.694, 20.194], [5.072, 3.872, 18.977], [4.317, 8.124, 15.007], [5.426, 1.277, 21.853], [3.675, 6.576, 23.785], [5.542, 9.333, 18.885], [7.389, 7.578, 20.207], [5.188, 2.003, 18.09], [1.932, 9.062, 22.025], [5.602, 7.031, 19.509], [6.712, 8.199, 13.365], [7.178, 4.136, 23.858], [0.215, 2.292, 20.181], [3.674, 4.134, 23.86], [0.181, 7.946, 22.306], [5.426, 5.284, 23.423], [8.926, 3.803, 22.043], [7.184, 10.246, 16.69], [3.684, 9.372, 23.844], [8.931, 0.021, 23.431], [0.17, 8.65, 18.109], [5.426, 3.804, 22.048], [0.18, 4.136, 23.852], [7.18, 7.942, 22.31], [5.448, 0.928, 19.757], [0.177, 6.576, 23.777], [5.423, 6.531, 21.831], [5.902, 5.789, 14.73], [0.301, 3.531, 18.288], [5.435, 9.06, 22.028], [1.93, 6.536, 21.827], [0.542, 5.065, 19.64], [2.648, 5.868, 15.029], [7.175, 1.318, 23.815], [0.182, 9.373, 23.844], [0.18, 1.317, 23.805], [8.647, 2.036, 19.624], [3.682, 7.943, 22.307], [7.175, 6.576, 23.786], [6.74, 4.085, 15.552], [3.66, 7.765, 20.193], [3.639, 5.185, 19.393], [9.514, 1.948, 17.845], [8.922, 6.532, 21.828], [7.184, 9.373, 23.849], [1.985, 2.382, 18.109], [6.419, 5.283, 19.286], [0.111, 7.532, 20.144], [1.929, 5.284, 23.416], [8.903, 4.074, 19.206], [7.175, 2.69, 22.34], [7.361, 0.451, 19.33], [9.07, 6.063, 19.762], [8.927, 5.284, 23.418], [8.863, 7.019, 12.731], [4.457, 7.285, 17.724], [5.433, 0.022, 23.432], [1.934, 1.279, 21.852], [4.398, 6.355, 15.993], [8.93, 9.061, 22.026], [1.933, 0.022, 23.43], [9.43, 6.818, 17.836], [2.054, 1.274, 19.738], [3.382, 9.022, 18.461], [8.402, 7.18, 15.254], [3.436, 3.855, 12.904], [9.138, 0.64, 15.908], [7.016, 7.635, 17.549], [7.806, 9.484, 11.312], [2.951, 7.515, 12.974], [1.424, 10.041, 18.895], [10.427, 8.369, 14.379], [5.715, 2.428, 14.818], [6.588, 0.324, 13.274], [8.798, 1.412, 11.554], [10.478, 9.36, 16.351], [4.244, 0.337, 14.55], [0.176, 4.812, 14.569], [6.853, 1.903, 10.793], [3.644, 1.991, 16.397], [2.134, 9.221, 14.295], [7.248, 9.448, 18.106], [7.354, 6.565, 13.448], [5.02, 4.445, 16.846]]}, "run_times": ["melt and quench of 2 cells with the learned potential PET-MAD, 64 runs (163 atoms): 2,409 to 5,309 s each on 4 vCPUs (AMD EPYC, Intel Xeon).", "r²SCAN relaxation, 127 runs (163 atoms): 123 to 1,104 s each on 16 vCPUs (AMD EPYC, Intel Xeon).", "HSE06 single point, 4 runs (163 atoms): 705 to 958 s each on 16 vCPUs (AMD EPYC, Intel Xeon)."]}